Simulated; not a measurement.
{"formula": "ScPd2Sb", "space_group": "I4/mmm", "property": "optical response and colour of a metal", "method": {"name": "r²SCAN", "program": "dft", "known_error": "In our tests on 21 metals, its reflectance near 633 nm missed the measured one by 4 percentage points in the median, but by 19 to 28 in copper, TiN and AuAl₂, and in an earlier test by 38 in VN."}, "notes": ["The spectrum is that of independent particles, without local fields or spin–orbit coupling. The free electrons' damping isn't calculated, but taken as 0.1 eV. The transitions between bands are smeared by 0.1 eV, and their lifetimes, which would smooth peaks and dips, are left out.", "A reflectance is a flat surface's at normal incidence, and the colour is that of its mirror reflection in daylight. They and ε are means over polarisations. The film is free-standing and has that mean ε, and the sunlight is AM1.5G. The sphere is far smaller than the wavelength, and a value for a range is a mean over photon energy. The dip is the lowest clear local minimum from 390 to 750 nm, and its place is only rough.", "The lowest plasmon is taken as the first energy at which ε₁ rises through zero with an ε₂ under 2, or under 5 if that zero is sharp. The strongest peak of energy loss can lie far higher. Over 8 eV ε₁ often grazes zero, so the plasmon can be many eV wide, and another zero could have counted. Its energy hasn't been tested against measurement."], "values": {"unscreened_plasma_energy_of_free_electrons_eV": 1.93, "least_unscreened_plasma_energy_over_polarisations_eV": 1.85, "polarisation_of_plasmon_and_onset": "along c", "lowest_plasmon_eV": 12.32, "interband_onset_eV": null, "reflectance_percent": {"450 nm": 50, "550 nm": 55, "633 nm": 57, "650 nm": 57}, "permittivity_at_633_nm": {"ε1": 0.95, "ε2": 25}, "dip_in_reflectance": {"wavelength_nm": 390, "reflectance_percent": 39}, "interband_ε2": {"0.5 eV": 25, "0.75 eV": 26, "1 eV": 25, "1.25 eV": 25, "1.5 eV": 32, "2 eV": 24, "3 eV": 11, "5 eV": 9.7}, "colour_CIELAB": {"L*": 79, "a*": 0, "b*": 5, "C*": 5}, "sunlight_absorbed_by_an_opaque_piece_percent": 47, "daylight_through_a_10_nm_film_percent": 24, "width_of_hyperbolic_range_eV": 0.0, "absorption_of_a_small_sphere_in_water_um2_per_um3": {"400 to 700 nm": 15, "700 to 1350 nm": 3.4}, "mean_interband_ε2_from_800_to_2500_nm": 26}, "structure": {"cell": {"a": 4.313, "c": 7.613}, "sites": [["Sc", "2a", 0, 0, 0], ["Pd", "4d", 0, 0.5, 0.25], ["Sb", "2b", 0, 0, 0.5]], "relaxed_in": "r²SCAN", "starting_structure": "a calculated one from the Alexandria database"}, "ground_state": {"method": "r²SCAN", "program": "dft", "energy_above_hull_meV_per_atom": 91, "magnetic_order": "none"}, "notes_on_the_results": {"notes": ["The free electrons' plasma energy is 1.93 eV (1.8 across c and 2.1 along c). The plasmon is given for light polarised along c, where the crystal conducts best. That polarisation's ε₁ first rises through zero at 0.25 eV, but with an ε₂ of 69 that is too damped to count as a plasmon. The lowest zero that is sharp, or has little loss, is the plasmon at 12.32 eV.", "Up to 8 eV, the mean ε₂ of the transitions between bands has a local peak of 36 at 1.6 eV. For light polarised along c, the ε₂ of the transitions between bands is already over 1 at 0.3 eV, the lowest energy that is looked at, so no onset is given. A clear window, in which it stays under 1 just above the plasmon, is looked for only where the plasmon lies under 5 eV.", "At 633 nm, by axis, ε is 11 + 21i across c and −20 + 33i along c. Depending on the polarisation, it reflects 49% across c and 73% along c, a contrast of 24 points.", "Between 0.5 and 5 eV, a small sphere of it in water absorbs with its most prominent peak at 2.99 eV, where its cross-section for each volume is 28 μm² per μm³ and ε is −2.2 + 6.7i for the polarisation that absorbs most. By 5 eV that cross-section has risen further, to 48. The sphere's plasmon needs ε₁ near −3.5 and a small ε₂.", "From 1.66 eV to 3.09 eV, ε₁ is negative for one polarisation and positive for another, and that is the widest of several such stretches. But to count as hyperbolic it has to be larger in size than ε₂ in both, and no such range is 0.05 eV wide. Within that stretch it comes nearest at 1.93 eV, where ε is 12 + 20i across c and −20 + 35i along c."]}, "run_times": {"this_property": ["r²SCAN single point with independent-particle optics (4 atoms, 800 k-points, 400-point k-mesh for the optics, 69 bands, k·p interpolation between the k-points): 51 s on 4 vCPUs (Intel Xeon)."]}}